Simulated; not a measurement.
{"formula": "K3CdZn2F9", "space_group": "P-3m1", "property": "orbital make-up of the electronic states", "method": {"name": "r²SCAN, with Löwdin's projections of the states", "program": "our DFT code", "known_error": "In our tests on 61 crystals, our DFT code and VASP agreed within 0.05 eV on a centre and 1 point on a share nine times in ten, but another choice of orbitals often changes a share by 10 to 60% of itself, and typically moves a centre by 0.1 eV, or by 0.3 for an early metal's d and 0.7 for a metal's p."}, "notes": ["Our DFT code projects the states on free atoms' orbitals, made orthogonal by Löwdin's method, and our own script averages over energy, so counts and shares are approximate.", "A shell's centre is the mean energy of the middle 80% of its filled states, over all its element's atoms, and its marks are the means around their 10% and 90% points. Its count includes its share of the bonds, so a formally empty shell has one too.", "What a shell has below the lowest energy that is counted, as in the 2s bands of N, O and F, is left out, so its count can be short.", "In our tests against measurement (in arXiv:1505.05245 and arXiv:2007.11150), r²SCAN put the d states of Zn and Cd 1.6 to 3.2 eV too high.", "Energies are from the valence-band top, and states are counted down to −12 eV, or −17 for K 3p, Cd 4d and Zn 3d. A shell may have gaps between its marks, so its centre is a mean and needn't be a level. Weight in a distant band can pull a mark far out, and the centre too.", "The shares of the highest filled and the lowest empty state are means over any states that are degenerate with them. Those within 0.3 eV can differ, since a flatter band nearby can outweigh that state.", "The remaining notes are on the crystal's structure and ground state.", "The gap of a halide in r²SCAN is typically 25 to 35% too narrow, by our tests."], "caution": "Some of these results are doubtful; see the notes after them.", "values": {"filled_shells": {"K 3p": {"electrons_per_atom": 6.0, "centre_eV": -11.08, "lower_mark_eV": -11.2, "upper_mark_eV": -11.0}, "Cd 4d": {"electrons_per_atom": 9.9, "centre_eV": -5.63, "lower_mark_eV": -6.5, "upper_mark_eV": -2.6}, "Zn 3d": {"electrons_per_atom": 10.0, "centre_eV": -3.17, "lower_mark_eV": -4.7, "upper_mark_eV": -1.2}, "F 2p": {"electrons_per_atom": 5.8, "centre_eV": -2.62, "lower_mark_eV": -4.9, "upper_mark_eV": -1.4}}, "shares_within_0.3_eV_of_the_valence_band_top_percent": {"F 2p": 60, "Zn 3d": 34, "Cd 4d": 6, "the rest": 1}, "shares_within_0.3_eV_of_the_conduction_band_bottom_percent": {"F 2p": 2, "the rest": 98}, "shares_of_the_highest_filled_state_percent": {"F 2p": 61, "Zn 3d": 32, "Cd 4d": 6}, "shares_of_the_lowest_empty_state_percent": {"the rest": 100}}, "structure": {"cell": {"a": 5.863, "c": 7.229}, "sites": [["K", "1a", 0, 0, 0], ["K", "2d", "1/3", "2/3", 0.3271], ["Cd", "1b", 0, 0, 0.5], ["Zn", "2d", "1/3", "2/3", 0.8439], ["F", "3e", 0.5, 0, 0], ["F", "6i", 0.1736, 0.8264, 0.6802]], "relaxed_in": "r²SCAN", "starting_structure": "a calculated one from the Alexandria database"}, "ground_state": {"method": "r²SCAN", "program": "our DFT code", "energy_above_hull_meV_per_atom": 9, "magnetic_order": "none"}, "notes_on_the_results": {"notes": ["The highest energy at which K 3p holds most of the states is −10.91 eV, and the next band begins 4.30 eV above that.", "The rest of the states lies in shells that aren't named, such as most elements' outer s, or in no orbital, as between the atoms. At the conduction-band bottom it is so large that the named shells are a poor description. Most metals' empty p shells aren't projected on, so their neighbours' counts and shares take in part of that weight."]}, "run_times": {"this_property": ["Our DFT code, r²SCAN single point with density of states (15 atoms, 100 k-points, 968-point k-mesh for the density of states): 26 s on 16 vCPUs (Intel Xeon)."]}}